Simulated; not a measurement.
{"formula": "AlTa3N4", "space_group": "Pm-3m", "property": "core-level binding energy in X-ray photoemission", "of": {"line": "Ta 4f7/2"}, "method": {"name": "HSE06 without the valence electrons' spin–orbit coupling, with a core electron lifted to the Fermi level on one atom in a supercell of 64 atoms, and the valence electrons relaxed (ΔSCF)", "program": "dft", "known_error": "In our tests without moments, this calculation in HSE06 put 15 measured lines of elements past Ti too low by 0.4 to 2.8 eV, so only differences between one element's crystals should be set against measurements."}, "notes": ["By the DFT code's own estimate, its PAW data for the atom with the hole could move these energies by up to 0.25 eV.", "The energies are the calculation's own, with no measured line to set their scale. In the supercell, the DFT code's search for a lower state of the electrons was off. Satellites, vibrations and surfaces are left out."], "structure": {"cell": {"a": 4.356}, "sites": [["Al", "1a", 0, 0, 0], ["Ta", "3c", 0, 0.5, 0.5], ["N", "1b", 0.5, 0.5, 0.5], ["N", "3d", 0.5, 0, 0]], "relaxed_in": "r²SCAN", "starting_structure": "an ordered model of a disordered alloy, made by putting other elements into a structure from the Materials Project or the Crystallography Open Database and relaxing it with the learned potential PET-OMat"}, "values": {"binding_energy_from_the_fermi_level_eV": 23.72, "counted_from": "the Fermi level"}, "ground_state": {"method": "r²SCAN", "program": "dft", "energy_above_hull_meV_per_atom": 570, "magnetic_order": "none"}, "notes_on_the_results": {"notes": ["The same calculation in plain r²SCAN gives 24.38 eV. Part of that difference is the core's own, and alike in all of the element's crystals."]}, "run_times": {"this_property": ["HSE06 single point (8 atoms, 256 k-points): 17 s on 16 vCPUs (AMD EPYC).", "HSE06 ΔSCF core-level binding energy from a ground state and a spin-polarised core-hole run (64 atoms, 32 k-points): 21 min on 32 vCPUs (AMD EPYC).", "r²SCAN single point (8 atoms, 256 k-points): 5 s on 4 vCPUs (AMD EPYC).", "r²SCAN ΔSCF core-level binding energy from a ground state and a spin-polarised core-hole run (64 atoms, 32 k-points): 56 s on 16 vCPUs (AMD EPYC).", "Together these used 11 vCPU-hours."]}}